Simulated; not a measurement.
{"formula": "InAlSb2", "space_group": "P-4m2", "property": "point defect", "of": {"defect": "Sb on In's site"}, "method": {"name": "r²SCAN+rVV10 supercell at one k-point, searched from several starting structures in PBEsol, corrected for its size, and set against HSE06's band edges", "program": "VASP 6.6.1, with our DFT code for the band edges and the permittivity, and pydefect 0.10.1 for the correction", "known_error": "This sort of defect wasn't checked systematically, but donors' levels deeper than 0.1 eV were 0.4 eV from measured ones on average, and anion vacancies' 0.6 eV; formation energies were 0.5 eV off for Schottky and Frenkel pairs, nearly all in halides, and a like calculation of neutral oxygen vacancies was 0.8 eV off."}, "notes": ["Charges from +2 to 0 were calculated, in a supercell of 48 atoms whose images lie 11.8 Å apart. There, at one mean-value k-point, away from Γ, VASP relaxed ten defect structures with PBEsol, and then, with r²SCAN+rVV10, the best at each charge that the defect held. A relaxation stops, often at its first step in the second functional, once it is predicted to gain under 4 meV more in the first or 8 meV in the second, and that gain is counted. One that runs out of steps may have up to 50 meV left. The size correction (after Kumagai and Oba) uses a static permittivity of 13.5 to 13.8 by axis.", "Only the nearest neighbours are listed, so longer bonds may be left out.", "The remaining notes are on the crystal's structure and ground state.", "Without spin–orbit coupling, a narrow gap in r²SCAN+rVV10 of a compound of Sb, Te, Hg or Tl can be too wide as well as too narrow.", "With spin–orbit coupling a gap in r²SCAN+rVV10 is usually too narrow, so it needn't be nearer the real one than the gap without."], "caution": "Some of these results are doubtful; see the notes after them.", "values": {"host_band_gap_eV": 1.26, "stable_charges": [2, 1, 0], "further_charges_may_be_stable": true, "transition_levels": [{"charges": "+2/+1", "above_valence_band_eV": 0.25, "below_conduction_band_eV": 1.01}, {"charges": "+1/0", "above_valence_band_eV": 0.65, "below_conduction_band_eV": 0.61}], "formation_energy_with_fermi_level_at_valence_band_top_eV": {"+2": 0.53, "+1": 0.79, "0": 1.43}, "formation_energy_with_fermi_level_in_mid_gap_eV": 1.42, "growth_for_these_energies": {"favours_the_defect": "most", "chemical_potentials_from_elements_at_0_K_eV": {"Sb": 0.0, "In": -0.4}, "in_equilibrium_with": ["the phases into which the crystal would decompose, in its place", "elemental Sb", "solid InSb from the Materials Project"]}, "opposite_growth": {"chemical_potentials_from_elements_at_0_K_eV": {"Sb": -0.4, "In": 0.0}, "in_equilibrium_with": ["the phases into which the crystal would decompose, in its place", "elemental In", "solid InSb from the Materials Project"], "adds_to_formation_energy_eV": 0.8}, "unpaired_electrons": {"+2": 0, "+1": 1, "0": 0}, "capture_of_a_carrier": {"charge_before": 0, "captures": "hole", "zero_phonon_line_eV": 0.65, "relaxation_energy_eV": 0.08, "mean_phonon_energy_meV": null, "huang_rhys_factor": null, "classical_barrier_to_nonradiative_capture_eV": null, "emission_peak_if_radiative_eV": 0.57, "emission_width_at_300_K_eV": 0.15}}, "structure": {"cell": {"a": 4.476, "c": 6.34}, "sites": [["In", "1a", 0, 0, 0], ["Al", "1c", 0.5, 0.5, 0.5], ["Sb", "2g", 0, 0.5, 0.2669]], "relaxed_in": "r²SCAN+rVV10", "starting_structure": "a calculated one from the Materials Project"}, "ground_state": {"method": "r²SCAN+rVV10", "program": "our DFT code", "energy_above_hull_meV_per_atom": 8, "magnetic_order": "none"}, "notes_on_the_results": {"notes": ["Aligned by the mean electrostatic potential, HSE06's valence-band top lies 0.16 eV below r²SCAN+rVV10's, and its conduction-band bottom 0.10 eV above r²SCAN+rVV10's, whose gap is 0.99 eV with the supercell's settings. These values leave out spin–orbit coupling, which narrows the ground state's gap by 0.22 eV. Unless it is said below, a deep level stays put while those edges move, so its depth changes by that edge's shift.", "At a charge of +2, it has 4 Sb at 2.85 Å, where In had 4 Sb at 2.81 Å. At a charge of +1, with one unpaired electron and 77% of the atoms' spin on five Sb, it has 4 Sb at 2.89 Å, where In had 4 Sb at 2.81 Å. At a charge of 0, it has 4 Sb at 2.93 Å, where In had 4 Sb at 2.81 Å.", "These energies put the crystal 6 meV per atom above its competing phases of other formulas, which is within the functional's error, so it is taken as level with them, which narrows the chemical potentials' range or fixes them.", "At a charge of 0 the defect can capture a hole from the valence-band top, which frees 0.65 eV. The atoms then move, by 2.5 amu^½ Å in mass-weighted distance, and give 0.08 eV to phonons, so the emission peaks at 0.57 eV. Of that relaxation, 0.02 eV is the correction for the cell's size, mostly for the ions' polarisation beyond it. The motion and its forces are only those within the cell. They relax too little within the cell for the phonons' energy to be told from noise, but by a classical estimate the band is 0.15 eV wide at half its height at 300 K. As it came, that energy is 25 meV, for a Huang–Rhys factor of 3.1, which is only for information. The two states' parabolas cross 1.0 eV up, which is the classical barrier to capture without light. Any error in HSE06's gap passes into these energies. With so little relaxation the barrier can't be told from noise either. In our tests in GaN, this method's emission peaks were 0.15 to 0.9 eV too low.", "No run was made at a negative charge, since the search stops where PBEsol shows no level of the defect's own for more electrons, so such a state isn't ruled out. That near the valence-band top, and at so high a charge, (+2/+1) may not lie in the gap at all, given the error of the correction for the cell's size.", "The remaining notes are on the crystal's structure and ground state.", "The crystal lies 8 meV per atom above another structure of this formula, one from Alexandria in space group I-42d."]}, "run_times": {"this_property": ["Our DFT code, r²SCAN single point, 2 runs (4 atoms): 3 s (294 k-points) and 6 s (72 k-points) on 4 vCPUs.", "Our DFT code, r²SCAN single point with band energies, 3 runs (4 atoms): from 4 s (245 k-points, bands at 4 k-points) to 13 s (72 k-points, bands at 66 k-points) on 4 vCPUs (Intel Xeon), summing to 27 s.", "Our DFT code, HSE06 single point with band energies (4 atoms, 108 k-points, bands at 2 k-points): 17 s on 16 vCPUs (AMD EPYC).", "Our DFT code, r²SCAN DFPT Γ-point phonons, permittivity and Born charges with their ground state (4 atoms, 245 k-points, further k-points of its own for the field's response): 78 s on 4 vCPUs (Intel Xeon Platinum 8488C).", "pydefect, finite-size charge corrections, 9 runs: 2 to 3 s each on 4 vCPUs, summing to 19 s.", "Its runs, timed or not, include those on the perfect crystal, and any on an element, but not those behind its hull of competing phases."]}}